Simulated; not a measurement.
{"formula": "HoMn4Al8", "space_group": "I4/mmm", "property": "dilute substitutional solute", "of": {"solute": "Sr"}, "method": {"name": "r²SCAN supercell, relaxed in a fixed cell and corrected for its strain", "program": "our DFT code", "known_error": "In pure non-magnetic metals, plain r²SCAN missed 22 measured heats of solution by 0.13 eV on average and up to 0.5, 32 changes of volume by 0.6 Å³ and up to 3.8, with transition metals' the worst, and 18 bindings with a vacancy by 0.07 eV and up to 0.2, and all three heats at saturation were 0.3 to 0.7 eV too high; no compound was checked; no magnet was checked in this functional."}, "notes": ["One atom of Sr took the place of one of Ho or Al or Mn in an antiferromagnetic supercell of 52 atoms that repeats every 10.2 Å, and the atoms were relaxed in the fixed cell. Each of four unlike sites was calculated.", "No site between the atoms was calculated. Each cell was relaxed again after the Sr had been pushed 0.3 Å off its place, so that no symmetry could hold it. That gained no more than 0.02 eV. A lower form may still have been missed. Zero-point motion and the entropy of vibrations are left out. The 4f electrons of Ho are held in the core, so their moments are left out, and their number can't change.", "An element's sites are numbered in the order in which the structure lists them.", "The remaining notes are on the crystal's structure and ground state.", "Ho is calculated as trivalent, with its 4f electrons held in the core, so their moment and levels are left out. Its PAW file is pslibrary's, regenerated with an added f projector that was set by agreement with VASP.", "A non-collinear magnetic order, of which none was calculated, may be lower.", "r²SCAN can give a metal moments that are too large, or that the real one lacks, and can choose the wrong order."], "caution": "The crystal's structure or ground state is in some doubt; see the notes after the results.", "values": {"replaces": "Ho", "heat_of_solution_from_its_element_eV": 0.0, "chemical_potential_of_the_replaced_atom_for_that_heat_from_its_element_eV": -1.66, "heat_of_solution_at_saturation_eV": 0.74, "change_of_volume_Å3_per_solute_atom": 10.7}, "structure": {"cell": {"a": 8.874, "c": 5.08}, "sites": [["Ho", "2a", 0, 0, 0], ["Mn", "8f", 0.25, 0.25, 0.25], ["Al", "8i", 0.3417, 0, 0], ["Al", "8j", 0.2793, 0.5, 0]], "relaxed_in": "r²SCAN", "starting_structure": "a calculated one from the Materials Project"}, "ground_state": {"method": "r²SCAN", "program": "our DFT code", "energy_above_hull_meV_per_atom": 0, "magnetic_order_without_4f_moments": "antiferromagnetic"}, "notes_on_the_results": {"notes": ["Its heat of solution on Ho is 0.00 eV, counted from fcc Sr (space group Fm-3m, ferromagnetic in r²SCAN, unlike the real metal; the moments lower that metal by about 8 meV per Sr atom). That is for the growth of the host that favours the solute most, with a chemical potential, counted from the element at 0 K, of −1.66 eV for Ho, in equilibrium with solid Mn₃Al₅ from Alexandria and solid HoMn₃Al₉ (structure by analogy). The heat would be 2.82 eV on Al1, 4.22 eV on Al2 and 4.97 eV on Mn, in the growth that favours each. So those differences needn't be site preferences. The Sr prefers the site of Ho to that of Al1 by 2.94 eV where the host is grown poorest in Ho, the site of Ho to that of Al1 by 2.45 eV where it is poorest in Al, and the site of Ho to that of Al1 by 2.81 eV where it is poorest in Mn. At saturation the heat on Ho is 0.74 eV, with chemical potentials, counted from the elements at 0 K, of −0.50 eV for Sr and −1.42 eV for Ho, in equilibrium with solid MnAl from the Materials Project and solid SrAl₄ from the Materials Project. The higher the heat at saturation, the less dissolves.", "With the Sr on Ho, relaxing moves the nearest atoms: 12 Al by 0.03 Å outwards; 8 Mn by 0.02 Å outwards. The Sr stays on the site, and as nearest neighbours has 12 Al at 3.07 to 3.23 Å and 8 Mn at 3.41 Å. By the cell's stress and the host's bulk modulus, each atom of Sr would swell the crystal by 10.7 Å³, or 70% of a mean atom's volume. For the fixed cell's strain, 0.03 eV has been taken off its energy there. For a large misfit, larger cells changed the heats by up to 0.2 eV in our three tests, and may change them by more. The Sr has next to no moment.", "On Al1 the Sr would change the volume by +24.8 Å³, and has 9 Al at 2.85 to 3.16 Å, 4 Mn at 2.88 Å and 1 Ho at 3.42 Å. On Al2 it would change the volume by +26.2 Å³, and has 4 Mn at 2.70 Å, 6 Al at 2.85 to 3.12 Å and 2 Ho at 3.18 Å. On Mn it would change the volume by +33.7 Å³, and has 2 Mn at 2.67 Å and 8 Al at 2.76 to 2.92 Å.", "The remaining notes are on the crystal's structure and ground state.", "Against the structure on which the magnetic orders were first compared, the lowest one's relaxation strains the crystal by up to 2.3% and shifts atoms by up to 0.04 Å."]}, "run_times": {"this_property": ["Choice of a supercell: 3 s on 16 vCPUs (AMD EPYC).", "Our DFT code, r²SCAN single point, 7 runs (spin-polarised): from 39 s (26 atoms, 384 k-points) to 9.3 min (52 atoms, 192 k-points) on 16 vCPUs, summing to 22 min.", "Our DFT code, r²SCAN relaxation in a fixed cell, 12 runs (52 atoms, 3×3×3 k-mesh, spin-polarised): from 45 s (3 steps) to 3.7 min (9 steps) on 16 vCPUs (Intel Xeon), summing to 22 min.", "Together these used 12 vCPU-hours.", "Its runs, timed or not, include those on the perfect crystal, but not any shared ones behind its elements' energies and its competing phases."]}}